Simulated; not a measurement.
{"material": "amorphous Ta₅₄Ba₃₁Zr₁₅ oxide", "family": "optical oxide films and glasses", "design": {"base": "Ta", "second": "Zr", "second_percent": 15, "third": "Ba", "third_percent": 31, "fourth": null, "fourth_percent": 0}, "nominal_atomic_percent": {"Ba": 10.47, "O": 66.22, "Ta": 18.24, "Zr": 5.07}, "method": "One cell of this glass, which learned potentials quenched from the melt and DFT then relaxed. One cell's values scatter about the glass's. Springs kept the hot anions from pairing. So fast a quench leaves more disorder than a real glass has, and the composition may really crystallise or unmix. VASP then calculated the cells in r²SCAN+rVV10 at one k-point, without spin. A cell counts as relaxed if no force is over 0.15 eV/Å. A learned potential proposes how the ions follow a strain or a field, and directions in which it slides are pinned. That can leave one cell's modulus a fifth too high. The moduli are Voigt's averages, an upper bound. Neighbours are counted within 1.32 times the cation's usual distance to its three nearest anions, and their means are over the cations. The mean bond length averages each kind of bond's median. The formation energy is from the elements' crystals and molecules, whose runs had their own cutoff and k-meshes, with no correction. The electrons' responses are plain r²SCAN's. The spectrum is of independent electrons on a finer mesh, with the empty bands raised by HSE06's shift. Tauc's line is fitted where α is 30,000 to 200,000 per cm, and no gap is given where it ends well below the cells' lowest transitions. The index is at 633 nm, from ε∞ in a finite field, with that spectrum's dispersion.", "check_against_measurements": {"summary": "Against measurements on dense films and bulk glasses of oxides and oxynitrides, this method's mean error, and its root-mean-square error in a change, were: density 1% low and 5% (45 cases); Young's modulus 18% low and 21% (29 cases); index 1% high and 3% (34 cases); dielectric constant κ 3% low and 37% (76 cases); Tauc gap 13% low and 23% (31 cases, and 1 with no value). Over amorphous materials of all sorts, they were 1% high and 2% for 50 bond lengths, and 1% high and 13% for 53 coordination numbers. No formation energy or thermal conductivity was compared.", "properties": {"density": {"bar": "met", "least_change_taken_as_resolved": "12%"}, "Young's modulus": {"bar": "missed, with an error in a change of 21% (23% among films), against a bar of 11% and 64% for predicting no change", "least_change_taken_as_resolved": "26%"}, "refractive index": {"bar": "missed, with an error in a change of 4.1% among films, against a bar of 3.5% and 19% for predicting no change", "least_change_taken_as_resolved": "7%"}, "dielectric constant κ": {"bar": "missed, with an error in a change of 37% (45% among films), against a bar of 15% and 90% for predicting no change", "least_change_taken_as_resolved": "57%"}, "Tauc gap": {"bar": "missed, with an error in a change of 23%, against a bar of 9% and 39% for predicting no change", "least_change_taken_as_resolved": "26%"}, "mean bond length": {"bar": "missed, with an error in a change of 2.7% among films, against a bar of 2% and 22% for predicting no change", "least_change_taken_as_resolved": "4%"}, "mean coordination number": {"bar": "missed, with an error in a change of 13% (15% among films), against a bar of 10% and 69% for predicting no change", "least_change_taken_as_resolved": "17%"}}}, "atoms_in_the_cell": {"Ba": 10, "O": 65, "Ta": 18, "Zr": 5}, "density_g_per_cm3": 6.933, "youngs_modulus_gpa": 64.76, "mean_coordination": 6.576, "mean_bond_length_angstrom": 2.322, "formation_energy_ev_per_atom": -3.284, "bulk_modulus_gpa": 63.304, "shear_modulus_gpa": 24.355, "failures": [], "structure_from_the_learned_potential": {"cubic_cell_side_angstrom": 11.432, "positions_angstrom": {"Ba": [[7.435, 3.027, 7.133], [5.897, 7.843, 4.114], [7.62, 1.435, 11.103], [2.921, 1.186, 2.042], [2.832, 1.129, 6.815], [0.059, 7.405, 9.588], [2.687, 5.195, 6.874], [8.305, 5.508, 10.879], [10.214, 0.185, 4.001], [1.31, 8.951, 2.024]], "O": [[5.566, 5.425, 11.191], [3.058, 7.699, 3.862], [8.655, 5.009, 2.342], [0.807, 2.267, 8.953], [9.923, 1.721, 7.665], [10.573, 1.267, 11.029], [7.467, 7.382, 8.938], [5.049, 8.29, 1.097], [6.72, 8.441, 6.608], [4.16, 3.18, 11.398], [9.285, 9.084, 8.224], [10.657, 6.491, 0.751], [2.439, 0.133, 9.147], [4.605, 5.946, 2.005], [11.199, 10.93, 9.039], [10.23, 6.701, 7.236], [6.778, 3.673, 4.571], [10.735, 10.724, 6.281], [2.217, 8.245, 11.106], [8.979, 8.326, 11.083], [0.361, 1.43, 2.274], [0.736, 4.823, 8.81], [7.703, 1.157, 3.689], [7.143, 9.849, 2.632], [7.958, 11.208, 6.941], [4.395, 8.069, 9.851], [1.503, 10.662, 11.355], [0.009, 3.875, 6.4], [4.509, 10.444, 2.693], [4.897, 1.559, 3.999], [3.059, 5.389, 10.453], [4.326, 10.732, 11.148], [2.199, 6.43, 1.6], [1.644, 5.098, 4.349], [11.175, 7.505, 3.455], [9.858, 2.802, 4.348], [11.269, 4.256, 2.512], [9.213, 2.483, 1.476], [0.041, 4.027, 11.267], [2.398, 10.264, 5.515], [8.62, 11.116, 9.56], [9.185, 8.092, 5.394], [6.373, 9.737, 8.832], [10.34, 5.471, 4.648], [3.38, 3.379, 8.815], [10.048, 9.996, 1.894], [3.843, 3.623, 2.733], [6.041, 0.589, 1.548], [6.406, 3.345, 9.519], [5.488, 0.883, 7.335], [1.596, 2.03, 11.425], [8.649, 7.484, 2.371], [1.876, 8.883, 8.316], [7.63, 5.79, 6.624], [5.061, 5.686, 8.368], [7.213, 9.986, 0.092], [9.36, 4.144, 8.844], [6.598, 3.391, 1.702], [4.451, 5.391, 4.53], [1.355, 2.301, 4.619], [4.282, 9.717, 7.534], [1.132, 7.604, 6.012], [4.32, 3.233, 6.148], [5.9, 10.534, 5.082], [3.986, 7.442, 6.555]], "Ta": [[10.26, 6.043, 2.446], [4.925, 3.522, 4.484], [8.336, 7.357, 7.095], [6.115, 10.667, 7.006], [8.039, 9.354, 9.684], [0.188, 3.67, 4.425], [10.798, 7.123, 5.394], [5.444, 10.115, 1.034], [9.79, 11.197, 7.735], [5.031, 4.199, 1.256], [8.556, 9.083, 1.479], [0.851, 0.539, 10.189], [6.109, 0.192, 3.472], [11.062, 2.51, 0.952], [4.824, 4.309, 9.615], [2.969, 6.0, 3.279], [2.6, 8.811, 6.561], [10.91, 3.446, 8.147]], "Zr": [[3.729, 6.961, 0.152], [8.274, 3.203, 3.147], [5.35, 7.77, 8.118], [3.009, 9.727, 9.892], [1.801, 3.749, 10.263]]}}, "structure_relaxed_by_dft": {"cubic_cell_side_angstrom": 11.364, "positions_angstrom": {"Ba": [[7.354, 2.863, 7.085], [6.258, 7.641, 4.045], [7.584, 1.44, 10.982], [2.875, 1.276, 2.078], [2.861, 1.059, 6.71], [0.001, 7.559, 9.468], [2.628, 5.132, 6.905], [8.329, 5.431, 10.823], [10.065, 0.121, 4.022], [1.397, 9.11, 2.189]], "O": [[5.553, 5.371, 11.156], [3.044, 7.771, 4.164], [8.677, 4.987, 2.304], [0.704, 2.276, 8.954], [9.916, 1.651, 7.527], [10.453, 1.197, 11.011], [7.415, 7.316, 8.907], [5.153, 8.234, 1.013], [6.675, 8.357, 6.564], [4.229, 3.073, 0.047], [9.235, 8.986, 8.16], [10.644, 6.486, 0.698], [2.381, 0.18, 9.077], [4.548, 5.993, 2.033], [11.118, 10.784, 9.037], [10.12, 6.576, 7.181], [6.766, 3.655, 4.618], [10.736, 10.508, 6.227], [2.151, 8.257, 11.066], [8.954, 8.285, 10.98], [0.308, 1.426, 2.356], [0.635, 4.844, 8.763], [7.646, 1.175, 3.739], [7.136, 9.811, 2.573], [7.975, 11.063, 6.775], [4.29, 8.022, 9.758], [1.524, 10.679, 11.341], [0.084, 3.823, 6.324], [4.416, 10.439, 2.57], [4.876, 1.566, 3.994], [2.998, 5.307, 10.619], [4.371, 10.669, 10.942], [2.206, 6.66, 1.763], [1.662, 5.123, 4.329], [11.112, 7.523, 3.444], [9.868, 2.752, 4.332], [11.279, 4.228, 2.455], [9.089, 2.421, 1.514], [11.159, 3.985, 11.166], [2.32, 10.215, 5.317], [8.52, 11.071, 9.396], [9.037, 7.973, 5.34], [6.281, 9.659, 8.73], [10.307, 5.412, 4.572], [3.24, 3.37, 8.859], [10.052, 9.952, 1.864], [3.784, 3.672, 2.78], [6.069, 0.602, 1.511], [6.314, 3.227, 9.435], [5.51, 0.843, 7.173], [1.503, 2.097, 0.042], [8.624, 7.453, 2.346], [1.947, 8.874, 8.146], [7.47, 5.705, 6.564], [4.977, 5.61, 8.421], [7.217, 9.978, 0.046], [9.202, 4.037, 8.726], [6.544, 3.434, 1.847], [4.525, 5.428, 4.533], [1.541, 2.332, 4.561], [4.282, 9.661, 7.246], [1.069, 7.528, 6.036], [4.286, 3.239, 6.151], [5.897, 10.369, 4.937], [3.938, 7.283, 6.6]], "Ta": [[10.278, 6.036, 2.399], [4.904, 3.529, 4.487], [8.261, 7.229, 7.07], [6.103, 10.525, 6.859], [7.948, 9.301, 9.595], [0.266, 3.612, 4.361], [10.71, 7.066, 5.345], [5.415, 10.087, 0.968], [9.761, 11.059, 7.647], [4.992, 4.215, 1.309], [8.553, 9.055, 1.422], [0.805, 0.558, 10.144], [6.078, 0.206, 3.422], [10.932, 2.471, 0.991], [4.759, 4.203, 9.642], [3.005, 6.109, 3.399], [2.625, 8.731, 6.33], [10.797, 3.416, 8.051]], "Zr": [[3.681, 6.992, 0.187], [8.243, 3.223, 3.198], [5.283, 7.663, 8.061], [2.93, 9.694, 9.808], [1.634, 3.811, 10.239]]}}, "run_times": ["melt and quench on the learned potential PET-MAD-S 1.6 (with VASP's single points, to correct its pressure), 6 runs (98 to 100 atoms): 6,639 to 11,992 s each on 4 vCPUs (AMD EPYC, Intel Xeon).", "r²SCAN+rVV10 relaxation in VASP, 6 runs (98 to 100 atoms): 743 to 2,245 s each on 16 vCPUs (AMD EPYC, Intel Xeon).", "r²SCAN response to a field in VASP, 4 runs (98 to 100 atoms): 1,295 to 3,207 s each on 16 vCPUs (AMD EPYC, Intel Xeon).", "r²SCAN+rVV10 force constants in VASP, 4 runs (98 to 100 atoms): 757 to 1,261 s each on 16 vCPUs (AMD EPYC).", "r²SCAN+rVV10 elastic constants in VASP, 6 runs (98 to 100 atoms): 1,028 to 1,860 s each on 16 vCPUs (AMD EPYC, Intel Xeon).", "HSE06 levels in VASP, 4 runs (98 to 100 atoms): 237 to 541 s each on 16 vCPUs (AMD EPYC).", "r²SCAN optical spectrum in VASP, 4 runs (98 to 100 atoms): 1,011 to 1,642 s each on 16 vCPUs (AMD EPYC)."]}